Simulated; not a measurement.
{"formula": "Rb2NaAlF6", "space_group": "Fm-3m", "property": "spin–orbit splittings at the band edges", "method": {"name": "r²SCAN with spin–orbit coupling", "program": "dft", "known_error": "In our tests on 11 semiconductors with no atom heavier than tellurium, r²SCAN's split-off energies were typically 5% under the measured ones (in Carrier and Wei, arXiv:cond-mat/0403409), while its gaps are usually too narrow, and its spin splittings have had only one test against measurement (Sakano et al., arXiv:1205.3005)."}, "notes": ["The bands, and so the gap, were made self-consistent with spin–orbit coupling, with no atom moved.", "The crystal has an inversion, which with time reversal keeps every level twofold, so no band's spins are split.", "The remaining notes are on the crystal's structure and ground state.", "The gap of a halide in r²SCAN is typically 25 to 35% too narrow, by our tests."], "structure": {"cell": {"a": 8.271}, "sites": [["Rb", "8c", 0.25, 0.25, 0.25], ["Na", "4a", 0, 0, 0], ["Al", "4b", 0.5, 0.5, 0.5], ["F", "24e", 0.2794, 0, 0]], "relaxed_in": "r²SCAN", "starting_structure": "a calculated one from the Materials Project"}, "values": {"r²SCAN_gap_without_the_coupling_eV": 8.15, "r²SCAN_gap_with_the_coupling_eV": 8.14, "valence_top_at": "Γ", "conduction_bottom_at": "Γ", "valence_split_off_energy_eV": 0.032, "valence_spin_splitting_meV": 0, "valence_spin_splitting_coefficient_α_eV_Å": 0, "conduction_spin_splitting_meV": 0, "conduction_spin_splitting_coefficient_α_eV_Å": 0}, "ground_state": {"method": "r²SCAN", "program": "dft", "energy_above_hull_meV_per_atom": 0, "magnetic_order": "none"}, "notes_on_the_results": {"notes": ["Without the coupling, the valence edge at Γ is a threefold level. With it, the edge there is fourfold, counting spins, and a twofold level lies 32 meV lower, which is the split-off energy.", "Without the coupling, the conduction edge isn't a threefold level that lies clear of the other bands, so it gets no split-off energy."]}, "run_times": {"this_property": ["r²SCAN+SOC single point with band energies (10 atoms, 4×4×4 k-mesh, with a search for the band edges over many further k-points): 9 s on 16 vCPUs (Intel Xeon)."]}}